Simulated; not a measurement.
{"formula": "EuPt2", "space_group": "Fd-3m", "property": "plasma frequency and Fermi velocity", "method": {"name": "r²SCAN", "program": "The DFT code and BoltzTraP2 26.3.1", "known_error": "In our tests on 28 metals, its plasma frequencies missed the measured ones by 13% in the median and were mostly too high, most of all in the magnets Fe and FeSn, at 1.7 and 2.6 times the measured."}, "notes": ["BoltzTraP2 interpolated the bands from 72 irreducible k-points. The sums over the Fermi surface are at 300 K, without spin–orbit coupling. The plasma frequency is Drude's, unscreened. All electrons are taken to have one mean free path λ, which isn't calculated. Correlations that make electrons heavier are left out.", "These are the figures of the magnetic order that is given, and can change much with that order.", "The remaining notes are on the crystal's structure and ground state.", "r²SCAN puts Eu's filled 4f levels too high, which narrows the gap of a compound of divalent Eu or closes it, and its volume can be 5% too small.", "r²SCAN can choose the wrong magnetic order in a metal."], "caution": "The crystal's structure or ground state is in some doubt; see the notes after the results.", "values": {"plasma_frequency_eV": 4.1, "rms_fermi_velocity_1e5_m_per_s": 3.62, "resistivity_times_mean_free_path_1e-16_ohm_m2": 11.9, "spin_polarisation_of_current_percent": -8}, "structure": {"origin_choice": 2, "cell": {"a": 7.744}, "sites": [["Eu", "8a", 0.125, 0.125, 0.125], ["Pt", "16d", 0.5, 0.5, 0.5]], "relaxed_in": "r²SCAN", "starting_structure": "a measured one from the Crystallography Open Database"}, "ground_state": {"method": "r²SCAN", "program": "dft", "energy_above_hull_meV_per_atom": 0, "magnetic_order": "ferromagnetic"}, "notes_on_the_results": {"notes": ["The mean plasma frequency is 2.77 eV for the majority spin and 3.02 eV for the minority spin, which add in squares. In these sums the two spins have 0.65 and 0.30 states per eV and atom, with root-mean-square velocities of 2.97 and 4.71 × 10⁵ m/s. With one relaxation time, the current's spin polarisation is 8%, in favour of the minority spin.", "The remaining notes are on the crystal's structure and ground state.", "Spin–orbit coupling takes the ground state's density of states at the Fermi level from 1.00 to 1.24 per eV per atom. So large a change may come from a sharp peak, and is then unreliable."]}, "run_times": {"this_property": ["r²SCAN single point with band energies, 2 runs (6 atoms, 9×9×9 k-mesh, spin-polarised): 16 s (bands at 35 k-points) and 21 s (bands at 72 k-points) on 4 vCPUs (AMD EPYC).", "r²SCAN single point with band energies (6 atoms, 9×9×9 k-mesh, bands at 320 k-points, spin-polarised): 12 s on 16 vCPUs (AMD EPYC).", "BoltzTraP2, band interpolation and Boltzmann transport, 2 runs (6 atoms): 22 s (23 bands, 35 irreducible k-points) and 22 s (24 bands, 72 irreducible k-points) on 4 vCPUs (Intel Xeon).", "Together these used 8.6 vCPU-minutes."]}}